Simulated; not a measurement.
{"formula": "Fr3IBr2", "space_group": "P-3m1", "property": "band gap", "method": {"name": "HSE06, without phonons or spin–orbit coupling, but for the values that name the coupling", "program": "dft"}, "notes": ["The change that spin–orbit coupling makes to the gap is from HSE06 made self-consistent with it.", "The remaining notes are on the crystal's structure and ground state.", "Nearly all the compounds of Fr from which the hull is built are copies of like elements' compounds, so a missing competing phase is likelier than usual."], "values": {"band_gap_eV": 4.56, "gap_type": "direct", "valence_top_at": "Γ", "conduction_bottom_at": "Γ", "least_direct_gap_eV": 4.56, "band_gap_with_spin_orbit_eV": 4.22, "least_direct_gap_with_spin_orbit_eV": 4.22}, "structure": {"cell": {"a": 5.317, "c": 12.995}, "sites": [["Fr", "1a", 0, 0, 0], ["Fr", "2d", "1/3", "2/3", 0.3169], ["I", "1b", 0, 0, 0.5], ["Br", "2d", "1/3", "2/3", 0.8417]], "relaxed_in": "r²SCAN+rVV10", "starting_structure": "a guess, made by putting other elements into another crystal's structure, with its cell estimated from like compounds, by learned potentials and a fit to DFT's volumes"}, "ground_state": {"method": "r²SCAN+rVV10", "program": "dft", "energy_above_hull_meV_per_atom": 58, "band_gap_eV": 3.98, "band_gap_with_spin_orbit_eV": 3.67, "magnetic_order": "none"}, "notes_on_the_results": {"on_the_method": {"known_error": "In our tests on ten ionic halides to which it gave 4 to 6 eV, HSE06 was 1.1 to 2.6 eV narrower than the measured band gap."}}, "run_times": {"this_property": ["HSE06 single point with band energies (6 atoms, 36 k-points, bands at 3 k-points): 31 s on 16 vCPUs (Intel Xeon).", "HSE06 single point (6 atoms, 36 k-points): 13 s on 16 vCPUs (Intel Xeon).", "HSE06+SOC single point (6 atoms, 36 k-points): 20 min on 32 vCPUs (Intel Xeon).", "Together these used 11 vCPU-hours."]}}